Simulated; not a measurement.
{"formula": "CuP2Se", "space_group": "Pbca", "property": "point defect", "of": {"defect": "interstitial H"}, "method": {"name": "r²SCAN+rVV10 supercell at one k-point, searched from several starting structures in PBEsol, corrected for its size, and set against HSE06's band edges", "program": "VASP 6.6.1, with our DFT code for the band edges and the permittivity, and pydefect 0.10.1 for the correction", "known_error": "Hydrogen's levels were 0.07 eV from measured ones on average in eight semiconductors; formation energies were 0.5 eV off for Schottky and Frenkel pairs, nearly all in halides, and a like calculation of neutral oxygen vacancies was 0.8 eV off."}, "notes": ["Charges from +1 to −1 were calculated, in a supercell of 128 atoms whose images lie 12.9 Å apart. There, at one mean-value k-point, away from Γ, VASP relaxed 13 defect structures with PBEsol, and then, with r²SCAN+rVV10, the best at each charge that the defect held. A relaxation stops, often at its first step in the second functional, once it is predicted to gain under 4 meV more in the first or 8 meV in the second, and that gain is counted. One that runs out of steps may have up to 50 meV left. The size correction (after Kumagai and Oba) uses a static permittivity of 10.3 to 14.8 by axis.", "H₂ is taken as no richer than at 1000 K and 1 bar, and all else is at 0 K.", "Only its likeliest places were calculated, so a lower one may have been missed. Only the nearest neighbours are listed, so longer bonds may be left out.", "The remaining notes are on the crystal's structure and ground state.", "r²SCAN+rVV10 puts Cu's and Ag's filled d levels too high, so such a compound's gap is typically 0.6 to 1.1 eV too narrow, and can close."], "caution": "Some of these results are doubtful; see the notes after them.", "structure": {"cell": {"a": 5.596, "b": 6.492, "c": 16.638}, "sites": [["Cu", "8c", 0.1613, 0.0742, 0.1205], ["P", "8c", 0.1975, 0.7161, 0.4072], ["P", "8c", 0.1959, 0.52, 0.996], ["Se", "8c", 0.0095, 0.7447, 0.6807]], "relaxed_in": "r²SCAN+rVV10", "starting_structure": "a calculated one from the Materials Cloud three-dimensional crystals database, as copied in the data set Massive Atomic Diversity"}, "values": {"host_band_gap_eV": 1.46, "stable_charges": [1, -1], "transition_levels": [{"charges": "+1/-1", "above_valence_band_eV": 0.71, "below_conduction_band_eV": 0.75}], "formation_energy_with_fermi_level_at_valence_band_top_eV": {"+1": 0.9, "0": 1.86, "-1": 2.31}, "formation_energy_with_fermi_level_in_mid_gap_eV": 1.58, "growth_for_these_energies": {"favours_the_defect": "most", "chemical_potentials_from_elements_at_0_K_eV": {"H": -0.71}, "in_equilibrium_with": ["H₂ gas at 1000 K and 1 bar"]}, "capture_of_a_carrier": {"charge_before": 0, "captures": "hole", "zero_phonon_line_eV": 0.97, "relaxation_energy_eV": 0.26, "mean_phonon_energy_meV": 23, "huang_rhys_factor": 11.2, "classical_barrier_to_nonradiative_capture_eV": 0.49, "emission_peak_if_radiative_eV": 0.71, "emission_width_at_300_K_eV": 0.28}}, "ground_state": {"method": "r²SCAN+rVV10", "program": "our DFT code", "energy_above_hull_meV_per_atom": 0, "magnetic_order": "none"}, "notes_on_the_results": {"notes": ["Aligned by the mean electrostatic potential, HSE06's valence-band top lies 0.44 eV below r²SCAN+rVV10's, and its conduction-band bottom 0.15 eV above r²SCAN+rVV10's, whose gap is 0.87 eV with the supercell's settings. Unless it is said below, a deep level stays put while those edges move, so its depth changes by that edge's shift.", "The level (+1/−1) takes more than one electron at once (negative U), and there the charge 0 lies 0.26 eV higher.", "At a charge of +1, it has 1 Se at 1.54 Å. At a charge of −1, it has 1 P at 1.43 Å.", "At a charge of 0 the defect can capture a hole from the valence-band top, which frees 0.97 eV. The atoms then move, by 3.5 amu^½ Å in mass-weighted distance, and give 0.26 eV to phonons, so the emission peaks at 0.71 eV. By the forces that set off that motion, the phonons' mean energy is 23 meV, and so the Huang–Rhys factor is 11. That makes the band 0.18 eV wide at half its height in the cold, and 0.28 eV at 300 K. The two states' parabolas cross 0.49 eV up, which is the classical barrier to capture without light. Any error in HSE06's gap passes into these energies. This capture is at the level (+1/0), 0.97 eV above the valence-band top and 0.49 eV below the conduction-band bottom. That isn't among the levels above, since the state at a charge of 0 misses being stable by 0.26 eV where it comes nearest. In that state, with one unpaired electron and 59% of the atoms' spin on one Se and one P, it has 1 Se at 1.52 Å. Stiff modes rule the phonons' mean energy, so the Huang–Rhys factor is a lower bound. In our tests in GaN, this method's emission peaks were 0.15 to 0.9 eV too low.", "At a charge of −1 at least one starting structure didn't settle, or rearranged the whole cell, and is left out."]}, "run_times": {"this_property": ["Our DFT code, r²SCAN single point (32 atoms, 18 k-points): 38 s on 4 vCPUs (Intel Xeon).", "Our DFT code, r²SCAN single point (32 atoms, 72 k-points): 14 s on 16 vCPUs (AMD EPYC).", "Our DFT code, r²SCAN single point with band energies, 3 runs (32 atoms, 40 k-points): from 19 s (bands at 23 k-points) to 37 s (bands at 79 k-points) on 16 vCPUs (AMD EPYC), summing to 80 s.", "Our DFT code, HSE06 single point with band energies (32 atoms, 30 k-points, bands at 4 k-points): 69 min on 32 vCPUs (AMD EPYC).", "Our DFT code, r²SCAN single point with band energies (32 atoms, 36 k-points, bands at 4 k-points): 17 s on 16 vCPUs (AMD EPYC).", "Our DFT code, r²SCAN DFPT Γ-point phonons, permittivity and Born charges with their ground state (32 atoms, 40 k-points, further k-points of its own for the field's response): 4.0 min on 16 vCPUs (AMD EPYC).", "pydefect, finite-size charge corrections, 15 runs: 2 to 3 s each on 4 vCPUs (AMD EPYC), summing to 40 s.", "Its runs, timed or not, include those on the perfect crystal, and any on an element, but not those behind its hull of competing phases."]}}